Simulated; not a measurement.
{"property": "core-level binding energies and their shifts (XPS)", "surface": "bare Cu(111)", "species": "EtOH (ethanol), adsorbed whole. Its O is bonded to 1 Cu of the surface.", "structure_from": "r²SCAN+rVV10 in our DFT code relaxed it, after a search with a learned potential. It's the lowest structure found in which the adsorbate stays whole, and its reactions, which may lead lower, weren't searched for. In that functional it lies at -0.65 eV from the clean slab and the free adsorbate.", "series": ["Core levels after adsorption of water and the alcohols, ROH, on bare Cu(111), changing the group R", "Core levels after adsorption of ethyl compounds, EtX, on bare Cu(111), changing the head group X", "Core levels after adsorption of EtOH on the close-packed faces of bare metals, changing the metal", "Core levels after adsorption of EtOH on bare Cu, changing the face", "Core levels after adsorption of EtOH on the metals, nitrides and oxides that meet in selective deposition, changing the surface"], "slab": "The slab was cut from the bulk crystal, with 4 atomic layers. The lowest 2 are held at the bulk's places. Here its cell has 64 Cu, 2 C, O and 6 H in all, on 0.88 nm², which makes 1.14 of the added species per nm².", "definition": "A binding energy is the energy that takes one electron out of that atom's core shell, with the other electrons relaxed and the nuclei held, as in the main line of an X-ray photoelectron spectrum (XPS). It counts from the Fermi level. For a shift from a gas, the clean face's work function is added. A shift is this line less the other, so that a positive one is a higher binding energy. Its initial-state part is the change in the depth of the shell's Kohn–Sham level without a hole, and its final-state part is the rest, which is negative where the hole is better screened. Satellites, multiplets and vibrations are left out.", "method": "Plane-wave PAW DFT in VASP 6.6.1, in r²SCAN, RPBE and PBEsol, all on that one structure, with a cutoff of 450 eV, real-space projectors, Gaussian smearing of 0.15 eV, a shifted 4×4 mesh, and the Coulomb kernel cut off across the vacuum. The PAW files are Cu, C, O and H. Each energy is the difference of two self-consistent total energies, with and without the hole (ΔSCF). The hole is spherical and has no spin, and the rest of the core is frozen. The runs have no spin. The electron goes to the Fermi level. Our own classical correction, for a charge and its mirror image with the calculated dipole, takes out the repulsion of the hole's periodic images. Charges are Bader's, from critic2, and count the hole's own. They're only a rough guide to a shift, since a hole makes its atom's basin swell, and the border between two atoms of one element moves easily. So a species' gain of Bader electrons overstates what the hole draws from the slab, most of all where its atom is bonded to the surface. A bond here is a distance within about 0.4 Å of the sum of two covalent radii.", "scale": "The calculation gives only differences, so each functional is made to match one measured line of each element, which no shift depends on: O 1s at 539.9 eV in H2O gas (as given by Ozaki et al., 2016); C 1s at 290.84 eV in CH4 gas (as given by Wang and Chong, 2025); Cu 2p3/2 at 932.7 eV from the Fermi level in copper (as given by the X-Ray Data Booklet).", "known_errors": "Our lab check was on faces of metals, clean and with atoms or small molecules. r²SCAN missed 19 measured shifts of the substrate's own top atoms by 0.07 eV on average, or 20% of their mean size (RPBE by 0.06 eV and PBEsol by 0.06 eV), and by 0.1 at most, and had the right sign in 15 of the 15 of 0.2 eV or more. It missed 34 binding energies by 0.20 eV on average, or 0.05% (RPBE by 0.26 eV and PBEsol by 0.27 eV), and by 0.7 at most. In a change of those from one species or surface to another it missed by 0.29 eV, or 23% of the changes' mean size. That met our own marks. On the molecules by which we chose the PAW files, r²SCAN's shifts differed on average from those of all-electron PySCF, whose whole core relaxes, by 0.03 eV for O (2%; 8 molecules; 0.05 eV in the final-state part alone), 0.05 eV for C (1%; 10 molecules; 0.03 eV in the final-state part alone) and 0.09 eV for Cu (16%; 3 molecules; 0.10 eV in the final-state part alone). In tests on Al, Cu or Ru, a line moved by 0.02 eV on average and 0.07 at most with the holes twice as far apart, at the same coverage (6 holes, in PBEsol); by 0.01 eV on average and 0.02 at most with a finer k-mesh (6 holes, in PBEsol); by 0.04 eV on average and 0.14 at most with a cutoff of 600 eV and exact projectors (6 holes, in r²SCAN). At the top of a tall species the holes' distance moved one by 0.11 eV. No thicker slab of a metal was tested. No shift of a surface species from a free molecule was checked against measurements, and such a one also has the error of the face's vacuum level. The lines are for this coverage, and include the field of the species in the other cells. In three PBEsol tests outside metals, a quarter of the coverage moved a line by 0.14 to 0.37 eV, or 14 to 27% of the species' change to the vacuum level. A line also depends on its structure: bonds 0.02 Å shorter moved one molecule's Hf 4f by 0.22 eV.", "substrate": {"about": "Its own lines are of a hole in a supercell of 64 atoms of the bulk crystal, at the slab's calculated lattice. The scales' crystals have lattices of their own, so even a pure metal's line can differ a little from the one that sets its scale.", "binding_energy_eV": {"Cu 2p3/2": {"r²SCAN": 932.8, "RPBE": 932.81, "PBEsol": 932.81}}, "clean_face's_work_function_eV": {"r²SCAN": 4.85, "RPBE": 4.61, "PBEsol": 4.92}, "work_function_with_the_species_in_r²SCAN_eV": 3.83}, "lines": [{"line": "O 1s", "atom": "O1", "which_is": "O in EtOH, bonded to H and C, and to Cu of the surface", "atoms_like_it_with_itself": 1, "bond_lengths_ang": {"H": [0.97], "C": [1.45], "surface Cu": [2.15]}, "height_over_the_clean_face's_outermost_heavy_atom_ang": 2.2, "binding_energy_eV": {"r²SCAN": 533.09, "RPBE": 533.06, "PBEsol": 533.04}, "shifts": [{"from": "free EtOH's O bonded to H and C", "eV": {"r²SCAN": -0.83, "RPBE": -1.06, "PBEsol": -0.87}, "initial-state_part_in_r²SCAN_eV": 2.16, "final-state_part_in_r²SCAN_eV": -2.99}], "in_r²SCAN": {"bader_charge_without_and_with_the_hole_e": [-1.2, -0.82], "species'_gain_of_bader_electrons_with_the_hole": 0.4, "correction_for_the_hole's_images_already_included_eV": -0.05}}, {"line": "C 1s", "atom": "C2", "which_is": "C in EtOH, bonded to 2 H, O and C", "atoms_like_it_with_itself": 1, "bond_lengths_ang": {"H": [1.09, 1.09], "O": [1.45], "C": [1.51]}, "height_over_the_clean_face's_outermost_heavy_atom_ang": 3.1, "doubt": "With a hole in every cell the work function is under 2 eV, so the species probably draws too many electrons. In one such test, putting the holes twice as far apart cut those by 30%, and the line by 0.11 eV.", "binding_energy_eV": {"r²SCAN": 286.63, "RPBE": 286.59, "PBEsol": 286.5}, "shifts": [{"from": "free EtOH's C bonded to 2 H, O and C", "eV": {"r²SCAN": -0.86, "RPBE": -1.06, "PBEsol": -0.94}, "initial-state_part_in_r²SCAN_eV": 1.4, "final-state_part_in_r²SCAN_eV": -2.26}], "in_r²SCAN": {"bader_charge_without_and_with_the_hole_e": [0.47, -0.62], "species'_gain_of_bader_electrons_with_the_hole": 0.38, "correction_for_the_hole's_images_already_included_eV": -0.13}}, {"line": "C 1s", "atom": "C3", "which_is": "C in EtOH, bonded to 3 H and C", "atoms_like_it_with_itself": 1, "bond_lengths_ang": {"H": [1.09, 1.09, 1.1], "C": [1.51]}, "height_over_the_clean_face's_outermost_heavy_atom_ang": 3.4, "doubt": "With a hole in every cell the work function is under 2 eV, so the species probably draws too many electrons. In one such test, putting the holes twice as far apart cut those by 30%, and the line by 0.11 eV.", "binding_energy_eV": {"r²SCAN": 285.12, "RPBE": 285.15, "PBEsol": 285.01}, "shifts": [{"from": "free EtOH's C bonded to 3 H and C", "eV": {"r²SCAN": -0.77, "RPBE": -0.95, "PBEsol": -0.84}, "initial-state_part_in_r²SCAN_eV": 1.33, "final-state_part_in_r²SCAN_eV": -2.1}], "in_r²SCAN": {"bader_charge_without_and_with_the_hole_e": [-0.03, -1.11], "species'_gain_of_bader_electrons_with_the_hole": 0.33, "correction_for_the_hole's_images_already_included_eV": -0.16}}, {"line": "Cu 2p3/2", "atom": "Cu4", "which_is": "surface Cu bonded to 9 Cu, and to O of the species", "atoms_like_it_with_itself": 1, "bond_lengths_ang": {"Cu": "2.54 to 2.56", "species O": [2.15]}, "height_over_the_clean_face's_outermost_heavy_atom_ang": 0.1, "binding_energy_eV": {"r²SCAN": 932.42, "RPBE": 932.43, "PBEsol": 932.43}, "shifts": [{"from": "the substrate's own line", "eV": {"r²SCAN": -0.38, "RPBE": -0.38, "PBEsol": -0.38}, "initial-state_part_in_r²SCAN_eV": -0.38, "final-state_part_in_r²SCAN_eV": 0.0}], "in_r²SCAN": {"bader_charge_without_and_with_the_hole_e": [0.16, 0.66], "correction_for_the_hole's_images_already_included_eV": 0.0}}], "agreement_of_the_functionals": {"shifts_whose_sign_they_agree_on": 4, "shifts_whose_sign_they_disagree_on": 0, "their_mean_span": "0.16 eV, or 22% of the shifts' mean size"}, "clean_face's_top_atoms'_binding_energies_in_r²SCAN_eV": ["Cu bonded to 9 Cu, 0.0 Å deep: 932.48", "Cu bonded to 12 Cu, 2.0 Å deep: 932.77"], "structure": {"about": "In Å, with z along the outward normal. The atoms with lines are numbered, and the rest of the species and the slab's nearest atoms follow.", "cell_ang": [[10.07, 0.0, 0.0], [-5.035, 8.721, 0.0], [0.0, 0.0, 21.0]], "atoms": ["O1 0.00 0.00 0.00", "C2 0.28 1.09 0.90", "C3 -0.93 1.96 1.15", "Cu4 -0.01 0.15 -2.14", "H -1.75 1.39 1.59", "H -1.29 2.41 0.21", "H -0.68 2.78 1.83", "H 1.08 1.65 0.42", "H 0.67 0.67 1.84", "H -0.80 -0.46 0.29", "Cu -1.27 2.34 -2.26", "Cu -2.55 0.14 -2.27", "Cu 1.26 -2.05 -2.26", "Cu 2.53 0.15 -2.26", "Cu 1.26 2.35 -2.27", "Cu -1.25 0.86 -4.26", "Cu -1.28 -2.05 -2.27", "Cu 0.00 -1.30 -4.25", "Cu 1.25 0.86 -4.25", "Cu 2.51 -4.21 -2.25", "Cu -0.01 4.51 -2.24", "Cu -3.79 2.33 -2.25"]}, "run_times": ["the ground state of a slab in VASP, in PBEsol and then RPBE and then r²SCAN (73 atoms): 1,640 s on 16 vCPUs (AMD EPYC).", "a core hole of a slab in VASP, in PBEsol and then RPBE and then r²SCAN, 4 runs (73 atoms): 1,548 to 2,196 s each on 16 vCPUs (AMD EPYC, Intel Xeon)."]}